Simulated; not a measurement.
{"formula": "Sc2Ga2Sn", "space_group": "P4/mbm", "property": "electric field gradients and quadrupole couplings", "method": {"name": "r²SCAN", "program": "dft", "known_error": "In our tests on 74 crystals, 83 quadrupole couplings of various elements lay typically 10% from the measured ones, and within 25% four times in five, though small ones can be far off."}, "notes": ["The gradients are for atoms at rest. Vzz is the tensor's principal value of largest size. A coupling is the size of eQVzz/h, for the isotope's tabulated quadrupole moment Q (Stone, IAEA, INDC(NDS)-0833, 2021).", "Spin–orbit coupling is left out, which can move the gradients at and beside Sn. In our tests it moved some heavy elements' by next to nothing, and Bi's in Bi₂Se₃ by over half."], "caution": "Some of these results are doubtful; see the notes after them.", "structure": {"cell": {"a": 6.951, "c": 4.11}, "sites": [["Sc", "4g", 0.1724, 0.6724, 0], ["Ga", "4h", 0.3761, 0.8761, 0.5], ["Sn", "2b", 0, 0, 0.5]], "relaxed_in": "r²SCAN", "starting_structure": "a calculated one from the Alexandria database"}, "values": {"sites": {"Sc": {"Vzz_1e21_V_per_m2": -2.89, "asymmetry": 0.93, "isotope": "45Sc", "quadrupole_coupling_size_MHz": 15.4, "highest_NQR_line_MHz": 2.99}, "Ga": {"Vzz_1e21_V_per_m2": -6.84, "asymmetry": 0.79, "Vzz_axis": "along c", "isotope": "69Ga", "quadrupole_coupling_size_MHz": 28.3, "highest_NQR_line_MHz": 15.5}, "Sn": {"Vzz_1e21_V_per_m2": -9.26, "asymmetry": 0.0}}}, "ground_state": {"method": "r²SCAN", "program": "dft", "energy_above_hull_meV_per_atom": 35, "magnetic_order": "none"}, "notes_on_the_results": {"notes": ["By Löwdin's projections, Ga's p orbital along the axis of Vzz holds 1.04 electrons, and the two across it 0.78 each on average. These counts move charge from anions to cations, so they compare only between sites with like neighbours, and to about 0.03 electron. In our tests such counts followed large changes of a gradient, but not always those of about 10%.", "At Sc and Sn, a coarser mesh of k-points may change the gradient by up to a quarter, or by 0.04 × 10²¹ V/m² where it is small.", "Where the asymmetry is near 1, Vzz's sign and axis say little."]}, "run_times": {"this_property": ["r²SCAN single point with electric field gradients, 2 runs (10 atoms): 14 s (980 k-points) and 17 s (1,960 k-points) on 16 vCPUs (AMD EPYC).", "r²SCAN single point (10 atoms, 432 k-points): 27 s on 4 vCPUs (AMD EPYC).", "Together these used 10 vCPU-minutes."]}}